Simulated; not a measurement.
{"capacitor": "A film of tetragonal (P4mm) BaTiO₃ (001), 17 cation planes thick, ending in TiO₂, at −3% strain, between SrO-ended SrRuO₃(001) electrodes", "model": "It's a periodic stack at 0 K, which starts as one domain with abrupt, coherent interfaces, though the search may move their outermost anions. One slab of the electrode joins the film's top to the next image's bottom, which shorts the capacitor. The cell's area is 14.8 Å², each plane has 1 of the film's cations, and the electrodes are strained onto it. The strain is biaxial, and counted from the stress-free polar bulk. Below, the bulk is a crystal that is held at the film's lattice in the plane, and relaxed across it. All but three planes at each face of the film move sideways as one, so in its middle the octahedra can't tilt, nor the film polarise in its plane. Each electrode is centred on the fourfold axis of a simple perovskite's cell, and the stack is held to whatever symmetry it has.", "method": "Plane-wave PAW DFT in VASP 6.6.1 at 520 eV, with 6 irreducible k-points, Gaussian smearing of 0.15 eV and no spin. For each face the learned potential PET-MAD proposed structures, from the registries that keep a simple perovskite's fourfold axis, at one orientation of the electrode. The whole stack's atoms and its third cell vector were then relaxed in r²SCAN+rVV10, with PET-MAD proposing the steps. Every other method is a single point on that structure. A barrier is the distance from the Fermi level to the film's band edge, extrapolated to its outermost cations along the straight line of the electrostatic potential at its middle's atoms, whose slope is the field. In a polar (001) fluorite that line is fitted with a tail from each face, which falls to 31% a plane, so its field is the one that the middle would have without the faces' distortions. r²SCAN+rVV10's edges are those of a crystal that repeats the film's middle, on a Γ-centred mesh and without spin–orbit coupling. Each other method's edges are those, moved by its difference from r²SCAN+rVV10 in the bulk. r²SCAN+rVV10, PBEsol, LDA and RPBE, whose gaps are too small, are each self-consistent in the whole stack, as is TASK, whose gap is wider. The values with HSE06's edges keep r²SCAN+rVV10's potential and Fermi level in the stack. The polarisation is the Berry phase of the crystal that repeats the middle, and the displacement field adds the electrons' response to the film's field, by PBEsol's optical permittivity. A layer's offset is null where it lacks a fifth or more of the bulk's anions. A contact is a pair within 1.2 times the sum of its covalent radii, and isn't a bond where anions lie between two metals.", "known_errors": "These ideal interfaces miss our marks against measured ones, which are rough, oxidised and full of defects. Our 52 barriers with HSE06's edges are a mean of 0.6 eV (28%) off, counting three that we couldn't calculate as wholly wrong, and their changes between electrodes 0.47 eV (94%), with 71% of signs right. In GaN the Fermi level always came out too near the valence band, by up to 1.2 eV. In our own tests, HSE06 in the whole stack differed from its edges alone by a mean of 0.15 eV, and by up to 0.7 (25%). An electrode twice as thick moved two stacks' barriers by up to 0.07 eV (3%), and Quantum ESPRESSO matched VASP's PBEsol barriers to a mean of 0.01 eV (under 1%). The barriers' changes on switching also miss our mark. Eight are a mean of 0.7 eV (130%) from measured ones, which is worse than guessing no change. SrRuO₃'s screening length on BaTiO₃ is 2.1 and 3.4 times two measured ones. An electrode twice as thick moved two stacks' changes by 0.05 eV (14 and 10%). Faces of nearly the same energy can have very different barriers, and the search can miss a lower one. Between HfO₂, Hf₀.₅Zr₀.₅O₂ and ZrO₂ on one electrode, beyond the usual shift between those films, 30% of the barriers differed by over 0.25 eV (14% of their mean), and the worst by 2.5 eV, which can reverse the change on switching. So such a difference may come from the face that was found, and not from the film or electrode.", "numerical_checks": "The relaxation took 7 DFT points, and left a largest force of 0.020 eV/Å. A single point with spin ended with moments of up to 1.54 µB, on Ru, and an energy 0.520 eV a cell lower. A finer k-mesh moves PBEsol's barriers by up to 0.081 eV (4.3% of its gap), and the voltage across the film from -1.295 to -1.229 V (by 5%). Spin moves r²SCAN+rVV10's barriers by up to 0.239 eV (10.3% of its gap), and the voltage across the film from -1.467 to -1.230 V (by 16%).", "doubts": ["Some of these results are doubtful; see the notes after them."], "the_film's_bulk": {"lattice": "held at the film's in the plane", "atoms_in_its_cell": 5, "that_cell's_r²SCAN+rVV10_edges_A": [3.846, 3.846, 4.276], "angles_deg": [90.0, 90.0, 90.0], "gaps_eV": {"r²SCAN+rVV10": 2.31, "PBEsol": 1.89, "LDA": 1.83, "RPBE": 1.98, "TASK": 2.71, "HSE06": 3.45}, "the_polar_phase's_r²SCAN+rVV10_polarisation_across_the_film_uC_per_cm2": 52.2, "its_PBEsol_optical_permittivity": 5.11}, "the_electrodes": {"crystal": "cubic perovskite SrRuO₃", "face": "SrO-ended SrRuO₃(001)", "r²SCAN+rVV10_bulk_a_b_c_A": [3.919, 3.919, 3.919], "principal_strains_to_fit_the_film_percent": [-1.9, -1.9], "atomic_planes": 7, "atoms_in_its_first_plane": {"Sr": 1, "O": 1}}, "on_switching": {"about": "The downward state is the upward one inverted. Each electrode keeps one registry in both polarities, but its bonding can change. The effective screening length is ε₀ times the barrier's change over the displacement field's, and is negative where that bonding outweighs the imperfect screening.", "either_electrode": {"electron_barrier_with_the_polarisation_pointing_away_less_towards_it_eV": {"r²SCAN+rVV10": 1.47, "PBEsol": 1.3, "LDA": 1.27, "RPBE": 1.33, "TASK": 1.61, "the_methods_agree_in_sign": "yes", "PBEsol_on_a_finer_k-mesh": 1.23, "r²SCAN+rVV10_with_spin": 1.23}, "r²SCAN+rVV10_effective_screening_length_A": 0.16}}, "polarised_upwards": {"outcome": "It stays polar, with 81% of the bulk's polarisation across its middle.", "between_the_outermost_cation_planes_A": 33.72, "barriers_at_the_bottom_and_top_eV": {"HSE06's edges on r²SCAN+rVV10's line-up": {"for_electrons": [1.85, 0.39], "for_holes": [1.57, 3.04]}, "r²SCAN+rVV10": {"for_electrons": [1.45, -0.02], "for_holes": [0.85, 2.31]}, "PBEsol": {"for_electrons": [1.09, -0.2], "for_holes": [0.77, 2.07]}, "LDA": {"for_electrons": [1.04, -0.24], "for_holes": [0.78, 2.05]}, "RPBE": {"for_electrons": [1.17, -0.16], "for_holes": [0.79, 2.11]}, "TASK": {"for_electrons": [1.67, 0.06], "for_holes": [1.02, 2.63]}, "PBEsol_on_a_finer_k-mesh": {"for_electrons": [1.11, -0.12], "for_holes": [0.76, 1.99]}, "r²SCAN+rVV10_with_spin": {"for_electrons": [1.21, -0.02], "for_holes": [1.09, 2.32]}}, "upward_field_in_the_film_MV_per_cm": {"r²SCAN+rVV10": -4.3, "PBEsol": -3.8, "LDA": -3.8, "RPBE": -3.9, "TASK": -4.8}, "r²SCAN+rVV10_in_the_middle": {"upward_polarisation_of_its_structure_at_no_field_uC_per_cm2": 42.4, "upward_displacement_field_uC_per_cm2": 40.5, "strain_across_the_film_percent": -1.4}, "r²SCAN+rVV10_cation_planes_from_the_bottom": {"height_A": [0.0, 2.05, 4.24, 6.25, 8.46, 10.47, 12.68, 14.69, 16.9, 18.91, 21.11, 23.12, 25.33, 27.34, 29.54, 31.56, 33.72], "cations'_offset_above_their_layer's_anions_A": [0.17, 0.19, 0.19, 0.18, 0.19, 0.17, 0.19, 0.17, 0.19, 0.17, 0.19, 0.17, 0.19, 0.17, 0.19, 0.17, 0.16], "that_offset_in_the_bulk_A": [0.24, 0.24, 0.24, 0.24, 0.24, 0.24, 0.24, 0.24, 0.24, 0.24, 0.24, 0.24, 0.24, 0.24, 0.24, 0.24, 0.24], "states_at_the_Fermi_level_per_eV_and_cation": [0.0052, 0.0005, 3.1e-05, 2.5e-06, 7.6e-07, 3.4e-08, 4.1e-08, 1.1e-09, 1.2e-07, 3.3e-09, 1.7e-06, 7.5e-08, 3e-05, 3e-06, 0.00064, 0.00058, 0.018], "cations'_mean_Bader_charge_e": [2.29, 1.56, 2.28, 1.56, 2.28, 1.56, 2.28, 1.56, 2.28, 1.56, 2.28, 1.56, 2.28, 1.56, 2.28, 1.55, 2.27]}, "r²SCAN+rVV10_interfaces": {"bottom": {"outermost_cations_to_the_electrode's_first_plane_A": 2.05, "that_plane's_buckling_A": 0.16, "outermost_non-metals'_heights_beyond_those_cations_A": {"O": [0.17, 0.17]}, "contacts_from_the_film_to_the_electrode": [{"pair": "Ti–O", "per_nm2": 6.8, "shortest_and_mean_A": [2.13, 2.13]}, {"pair": "O–Sr", "per_nm2": 27.0, "shortest_and_mean_A": [2.63, 2.63]}, {"pair": "Ti–Sr", "per_nm2": 27.0, "shortest_and_mean_A": [3.36, 3.36]}, {"pair": "Ba–Sr", "per_nm2": 6.8, "shortest_and_mean_A": [4.02, 4.02]}], "Bader_charge_of_the_electrode's_nearer_half_e_per_nm2": 1.97, "outermost_non-metals'_mean_Bader_charges_e": {"O": -1.3}, "search": "Of 2 structures relaxed on PET-MAD, no other was distinct and low enough to try in DFT."}, "top": {"outermost_cations_to_the_electrode's_first_plane_A": 1.9, "that_plane's_buckling_A": 0.16, "outermost_non-metals'_heights_beyond_those_cations_A": {"O": [-0.16, -0.16]}, "contacts_from_the_film_to_the_electrode": [{"pair": "Ti–O", "per_nm2": 6.8, "shortest_and_mean_A": [1.82, 1.82]}, {"pair": "O–Sr", "per_nm2": 27.0, "shortest_and_mean_A": [2.87, 2.87]}, {"pair": "Ti–Sr", "per_nm2": 27.0, "shortest_and_mean_A": [3.36, 3.36]}, {"pair": "Ba–Sr", "per_nm2": 6.8, "shortest_and_mean_A": [4.14, 4.14]}], "Bader_charge_of_the_electrode's_nearer_half_e_per_nm2": 0.47, "outermost_non-metals'_mean_Bader_charges_e": {"O": -1.3}, "search": "Of 2 structures relaxed on PET-MAD, no other was distinct and low enough to try in DFT."}}, "r²SCAN+rVV10_structure": {"formula": "Ti9O36Ba8Sr4Ru3", "cell_A": [[3.846, 0.0, 0.0], [0.0, 3.846, 0.0], [0.0, 0.0, 49.829]], "atoms_x_y_z_A": "O 1.92 1.92 -6.18; Sr 0.00 0.00 -6.11; O 0.00 1.92 -4.15; O 1.92 0.00 -4.15; Ru 1.92 1.92 -4.07; O 1.92 1.92 -2.13; Sr 0.00 0.00 -1.97; O 1.92 0.00 -0.17; O 0.00 1.92 -0.17; Ti 1.92 1.92 0.00; O 1.92 1.92 1.86; Ba 0.00 0.00 2.05; O 1.92 0.00 4.05; O 0.00 1.92 4.05; Ti 1.92 1.92 4.24; O 1.92 1.92 6.08; Ba 0.00 0.00 6.25; O 1.92 0.00 8.27; O 0.00 1.92 8.27; Ti 1.92 1.92 8.46; O 1.92 1.92 10.30; Ba 0.00 0.00 10.47; O 1.92 0.00 12.49; O 0.00 1.92 12.49; Ti 1.92 1.92 12.68; O 1.92 1.92 14.52; Ba 0.00 0.00 14.69; O 1.92 0.00 16.71; O 0.00 1.92 16.71; Ti 1.92 1.92 16.90; O 1.92 1.92 18.74; Ba 0.00 0.00 18.91; O 1.92 0.00 20.92; O 0.00 1.92 20.92; Ti 1.92 1.92 21.11; O 1.92 1.92 22.95; Ba 0.00 0.00 23.12; O 1.92 0.00 25.14; O 0.00 1.92 25.14; Ti 1.92 1.92 25.33; O 1.92 1.92 27.17; Ba 0.00 0.00 27.34; O 1.92 0.00 29.35; O 0.00 1.92 29.35; Ti 1.92 1.92 29.54; O 1.92 1.92 31.38; Ba 0.00 0.00 31.56; O 1.92 0.00 33.56; O 0.00 1.92 33.56; Ti 1.92 1.92 33.72; O 1.92 1.92 35.54; Sr 0.00 0.00 35.70; O 0.00 1.92 37.53; O 1.92 0.00 37.53; Ru 1.92 1.92 37.61; O 1.92 1.92 39.60; Sr 0.00 0.00 39.66; O 0.00 1.92 41.62; O 1.92 0.00 41.62; Ru 1.92 1.92 41.66"}}, "notes_on_the_results": {"doubts": ["In this stack, spin moves r²SCAN+rVV10's barriers by up to 0.239 eV (10.3% of its gap), and the voltage across the film from -1.467 to -1.230 V (by 16%).", "In this stack, in r²SCAN+rVV10 a band edge at a face is within 0.3 eV of the Fermi level or past it, so carriers may spill into the film and screen it more than they would with the true gap."]}, "run_times": ["r²SCAN+rVV10 relaxation of the film's bulk crystal in VASP, 2 runs (5 atoms): 332 to 494 s each on 32 vCPUs (AMD EPYC).", "r²SCAN+rVV10, PBEsol, LDA, RPBE, TASK band edges of the film's bulk crystal in VASP (5 atoms): 63 s on 32 vCPUs (AMD EPYC).", "HSE06 band edges of the film's bulk crystal in VASP (5 atoms): 1,057 s on 32 vCPUs (AMD EPYC).", "r²SCAN+rVV10 Berry phases and PBEsol optical permittivity of the film's bulk crystal in VASP (5 atoms): 450 s on 32 vCPUs (AMD EPYC).", "r²SCAN+rVV10 relaxation of an electrode's bulk crystal in VASP (5 atoms): 482 s on 16 vCPUs (AMD EPYC).", "search for an interface's structure with the learned potential PET-MAD, 2 runs (35 atoms): 62 to 66 s each on 8 vCPUs (Intel Xeon).", "first relaxation of a capacitor with the learned potential PET-MAD (60 atoms): 24 s on 8 vCPUs (Intel Xeon).", "r²SCAN+rVV10 relaxation of a capacitor in VASP, with steps from PET-MAD (60 atoms): 1,910 s on 32 vCPUs (AMD EPYC).", "r²SCAN+rVV10 single point of a capacitor in VASP, with Bader charges by critic2 (60 atoms): 471 s on 32 vCPUs (AMD EPYC).", "PBEsol, LDA, RPBE single points of a capacitor in VASP (60 atoms): 590 s on 32 vCPUs (AMD EPYC).", "PBEsol single point of a capacitor in VASP (60 atoms): 359 s on 32 vCPUs (Intel Xeon).", "r²SCAN+rVV10 single point of a capacitor with spin in VASP (60 atoms): 834 s on 32 vCPUs (Intel Xeon).", "TASK single point of a capacitor in VASP (60 atoms): 461 s on 32 vCPUs (AMD EPYC).", "r²SCAN+rVV10 band edges and Berry phase of a crystal that repeats the film's middle in VASP (5 atoms): 82 s on 32 vCPUs (AMD EPYC)."]}